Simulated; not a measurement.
{"material": "amorphous La₈₃Hf₁₇ oxide", "nominal_atomic_percent": {"Hf": 6.58, "La": 32.11, "O": 61.32}, "how_its_cells_were_made": "The learned potential PET-MAD-S 1.6 cooled 6 melts of about 100 atoms (starting temperature 3500 to 4400 K) at 83 to 260 K/ps, with its pressure corrected to DFT's, to 45% of their starting temperature, and then to 300 K in a few ps. VASP, in r²SCAN+rVV10 without spin, then relaxed each glass's atoms and volume at 0 K. Springs kept the hot anions from pairing. So fast a quench leaves more disorder than a real glass has, and the composition may really crystallise or unmix.", "cell": "Number 6 of 6. One cell's values scatter about the glass's.", "atoms_in_the_cell": {"Hf": 6, "La": 32, "O": 60}, "structure": {"method": "A learned potential's quench, last relaxed in r²SCAN+rVV10 by our DFT code.", "cubic_cell_side_angstrom": 11.595, "positions_angstrom": {"Hf": [[8.55, 10.14, 8.88], [6.33, 5.68, 2.96], [0.12, 0.42, 7.41], [6.32, 2.22, 7.52], [5.74, 10.92, 3.05], [5.02, 8.19, 8.86]], "La": [[0.52, 6.39, 9.99], [2.71, 8.38, 0.63], [5.84, 6.22, 11.48], [8.59, 5.59, 9.02], [0.27, 10.84, 10.7], [5.96, 2.59, 11.38], [3.06, 4.77, 1.84], [6.19, 6.14, 6.29], [1.31, 6.15, 5.32], [9.01, 3.83, 5.76], [9.31, 1.9, 9.34], [8.4, 8.66, 3.45], [6.57, 2.46, 3.54], [0.7, 2.82, 11.22], [11.42, 6.52, 2.08], [6.05, 10.38, 11.41], [3.87, 4.75, 8.82], [3.61, 3.54, 5.3], [2.85, 0.47, 1.53], [0.45, 3.61, 7.64], [0.39, 9.75, 3.56], [8.95, 4.26, 0.85], [3.98, 8.05, 4.1], [2.95, 11.58, 5.3], [10.03, 8.03, 6.65], [3.47, 0.64, 9.09], [6.08, 10.43, 6.64], [9.15, 0.23, 5.28], [2.0, 8.83, 7.8], [8.99, 0.37, 1.49], [0.25, 2.7, 3.44], [8.89, 8.17, 0.07]], "O": [[8.63, 10.51, 10.94], [7.26, 9.72, 1.79], [8.26, 2.19, 11.45], [4.87, 8.35, 10.96], [9.23, 2.09, 3.45], [10.31, 1.85, 6.73], [10.19, 6.29, 11.47], [10.28, 8.54, 1.69], [1.47, 0.46, 3.59], [7.45, 4.78, 10.75], [5.35, 8.23, 6.84], [4.55, 0.97, 3.58], [6.02, 6.39, 8.91], [10.39, 4.19, 9.5], [4.83, 4.17, 3.4], [7.41, 0.55, 8.36], [1.19, 8.62, 10.31], [1.87, 4.38, 3.86], [4.4, 10.03, 1.83], [4.78, 0.94, 6.84], [3.83, 6.13, 5.26], [7.32, 1.92, 5.72], [2.01, 2.67, 1.6], [4.69, 0.53, 11.14], [10.82, 1.08, 0.27], [7.25, 10.71, 4.39], [6.58, 0.79, 1.78], [11.23, 4.39, 5.4], [1.73, 4.31, 9.64], [9.86, 10.69, 3.38], [1.46, 10.94, 8.48], [3.28, 7.12, 8.87], [6.78, 4.03, 1.7], [11.27, 10.65, 6.0], [1.97, 0.81, 10.95], [9.35, 8.27, 9.16], [8.45, 9.81, 6.82], [7.76, 6.58, 1.71], [11.12, 4.15, 1.8], [5.32, 3.94, 6.81], [5.08, 2.56, 9.16], [10.71, 7.69, 4.43], [10.25, 11.23, 8.73], [4.41, 4.5, 11.34], [6.65, 9.47, 9.19], [4.74, 10.16, 4.68], [1.59, 6.26, 0.5], [4.7, 6.58, 1.99], [0.36, 7.0, 7.51], [2.18, 9.2, 5.4], [7.95, 3.44, 8.0], [0.16, 1.76, 9.08], [7.32, 4.71, 4.43], [1.8, 7.57, 2.96], [1.43, 10.18, 1.25], [6.44, 7.35, 4.17], [2.37, 4.57, 6.9], [1.67, 1.59, 6.62], [8.61, 6.15, 6.72], [4.06, 10.02, 8.42]]}}, "density": {"method": "The volume that VASP's r²SCAN+rVV10 gave after the learned potential's quench.", "known_error": "It was 4% from the measured density (root mean square) in 45 oxide glasses and dense films.", "g_per_cm3": 6.9}, "thermal_conductivity": {"method": "Calculated by the harmonic theory of Allen and Feldman, in r²SCAN+rVV10 without spin, by our plane-wave PAW DFT code. That relaxed the cell's atoms again at its volume, to 0.003 eV/Å, and found its force constants by perturbation theory, at 500 eV and Γ. They were interpolated to 4×4×4 wavevectors, with the long-ranged forces of the Born charges. A mode's diffusivity sums its couplings to the others by the heat flux, and we gave that sum's delta function a Gaussian's standard deviation of 0.82 meV, which is four spacings of the lower half of the modes. The modes have Bose–Einstein statistics, and the structure is frozen at every temperature. Anharmonicity, the long free paths of sound waves, any electrons' heat and a film's interfaces are left out.", "known_error": "It usually reads low, and it failed its check on films. For about 55 bulk oxide glasses at room temperature, it gave a median 0.8 of the measured value, and 0.65 to 1.1 for eight in ten. About a quarter of those were measured as diffusivities, which we multiplied by our own heat capacities. For 19 oxide and nitride films the median was 0.8 too, but that range was 0.5 to 1.6, and it predicted the changes between one laboratory's films no better than assuming none. In–Zn and In–Ga–Zn oxides read 0.45 to 0.75, and no oxide of Hf or Zr could be checked. Other temperatures are nearly unchecked, and the cold values can be much lower still, as Si₃N₄'s was at 100 K.", "cautions": ["Some of these results are doubtful; see the notes after them."], "at_300_k_w_per_m_k": 0.784, "along_x_y_and_z_at_300_k_w_per_m_k": [0.779, 0.783, 0.792], "by_temperature_w_per_m_k": {"100 K": 0.455, "150 K": 0.597, "200 K": 0.688, "250 K": 0.746, "300 K": 0.784, "400 K": 0.829, "500 K": 0.852, "600 K": 0.865}, "notes_on_the_results": {"cautions": ["In this cell, the Bragg reflections are near or over our limit for a glass, so there may be some crystalline order."]}}, "dielectric_response": {"method": "Perturbation theory in r²SCAN+rVV10 by our DFT code, on a shifted 2×2×2 mesh, with the ions' part from the harmonic modes at Γ. One soft mode can dominate that part in a cell.", "known_error": "These weren't themselves checked against measurements. In 356 oxide cells both constants were a median 2% above those of a method in VASP, whose static constant erred by about 25% against measured oxides. That one was 1.6 to 1.8 times too high for five of nine films with much La or Zr, and only 0.4 to 0.6 of the four highest measured constants, those of Nb₂O₅, SrTa₂O₆, LaLuO₃ and a bismuth borate.", "electronic_dielectric_constant": 4.43, "static_dielectric_constant": 27.1, "mean_born_charges_e": {"Hf": 4.95, "La": 4.11, "O": -2.68}}, "notes_on_the_results": {"remarks": ["2 of the 6 melts showed Bragg peaks at first, and ended amorphous only when cooled again, faster."]}, "run_times": ["r²SCAN+rVV10 relaxation, perturbation theory with a field and Allen–Feldman sums in our DFT code (98 atoms): 905 s on 16 vCPUs (AMD EPYC)."]}